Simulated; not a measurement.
{"formula": "Bi2ZnF11", "space_group": "Ibam", "property": "relaxed structure and formation energy", "method": {"name": "r²SCAN", "program": "dft", "known_error": "On oxides and halides in our tests, it missed measured formation enthalpies by 0.07 eV per atom and volumes by 1% on average. Its competing phases and elements may have used any of our builds. Put on one zero, their energies agreed within 0.13 meV per atom in nine of ten, but about one magnetic run in fifty ended in another state."}, "notes": ["A learned potential took the relaxation's first steps, and DFT finished it. No distortion of lower symmetry was looked for, except any that an order of spins or orbitals brings, so the crystal may be unstable against one.", "The values with spin–orbit coupling rest on a further run, with no atom moved. All the others leave it out. In our tests on four compounds of Pb, formation energies lay 0.12 eV per atom below measured enthalpies on average without the coupling, and 0.03 below with it.", "The hull is built from a list of measured and predicted phases of these elements, in the same method. Most of those were relaxed by a learned potential and then loosely by DFT, which in a few left the potential's cell as it was.", "Without spin–orbit coupling, which lowers free atoms of Tl, Pb, Bi and Po, the cohesive energy is too high.", "The states at the Fermi level are averaged over about 0.1 eV.", "A label such as F1 counts that element's sites, in the structure's order.", "The formation energy is relative to rhombohedral Bi, hcp Zn and F₂ molecules.", "Our list of phases has no other structure of this formula, so none was compared."], "caution": "Some of these results are doubtful; see the notes after them.", "values": {"formation_energy_eV_per_atom": -2.102, "energy_above_hull_meV_per_atom": 102, "cohesive_energy_eV_per_atom": 3.22, "band_gap_eV": 0.0, "states_at_fermi_level_per_eV_per_atom": 0.13, "unenhanced_sommerfeld_coefficient_mJ_per_K2_per_mol_of_atoms": 0.31, "density_g_per_cm3": 5.55, "volume_Å3_per_atom": 14.8, "magnetic_order": "none", "formation_energy_with_spin_orbit_eV_per_atom": -2.021, "band_gap_with_spin_orbit_eV": 0.0, "states_at_fermi_level_with_spin_orbit_per_eV_per_atom": 0.13, "dimensions_of_bonding": 3, "is_polar": false, "nearest_neighbours_Å": {"Zn–F": 1.95, "Bi–F": 2.03}, "neighbours": {"Bi": "7 F at 2.03 to 2.18 Å", "Zn": "8 F (4 at 1.95 and 4 at 2.63 Å)", "F1": "2 Bi at 2.16 Å (180° apart)", "F2": "2 Bi at 2.13 and 2.18 Å (159° apart)", "F3": "1 Zn at 1.95 Å and 1 Bi at 2.13 Å (Zn–F–Bi 171°)", "F4": "1 Bi at 2.03 Å and 1 Zn at 2.63 Å (Bi–F–Zn 146°)"}, "lowest_mixture_of_other_formulas": [{"formula": "Bi2ZnF12", "space_group": "P-1", "share_of_atoms": 0.804, "formation_energy_eV_per_atom": -2.105, "structure_is_by_analogy": true}, {"formula": "BiF3", "space_group": "Pnma", "share_of_atoms": 0.143, "formation_energy_eV_per_atom": -2.612, "structure_is_from": "the Materials Project"}, {"formula": "ZnF2", "space_group": "P4_2/mnm", "share_of_atoms": 0.054, "formation_energy_eV_per_atom": -2.591, "structure_is_from": "the Materials Project"}], "energy_above_that_mixture_meV_per_atom": 102}, "structure": {"cell": {"a": 8.21, "b": 9.782, "c": 10.318}, "sites": [["Bi", "8j", 0.1228, 0.3045, 0], ["Zn", "4a", 0, 0, 0.25], ["F", "4d", 0.5, 0, 0], ["F", "8j", 0.1422, 0.7118, 0], ["F", "16k", 0.0764, 0.141, 0.1313], ["F", "16k", 0.2282, 0.4001, 0.1536]], "relaxed_in": "r²SCAN", "before_relaxation": {"source": "a calculated one from the Alexandria database", "space_group": "Ibam", "cell": {"a": 8.402, "b": 9.95, "c": 10.564}, "sites": [["Bi", "8j", 0.118, 0.3024, 0], ["Zn", "4a", 0, 0, 0.25], ["F", "4d", 0.5, 0, 0], ["F", "8j", 0.1441, 0.7132, 0], ["F", "16k", 0.0757, 0.1364, 0.13], ["F", "16k", 0.2172, 0.3954, 0.1564]]}}, "notes_on_the_results": {"notes": ["Through its 7 F, Bi shares corners with 3 Bi and 4 Zn. Through its 8 F, Zn shares corners with 8 Bi.", "No lower state came from starting with parallel spins.", "Its Fermi level lies about 1.5 eV above a gap of about 0.6 eV, with 2 electrons between them for every 28 atoms.", "By the formula's charges, its Bi has a partly filled s shell, so in the real crystal those ions may split into two valences and open a gap. In our tests BaBiO₃, SrBiO₃ and BiO₂ were metals with one Bi site, but had gaps in lower forms with two."]}, "run_times": {"relaxation_and_ground_state": ["The learned potential PET-MAD, first guess at the structure, which DFT may not use (28 atoms): 11 s on 4 vCPUs (AMD EPYC).", "r²SCAN single point, 2 runs (28 atoms): 13 s (45 k-points, light settings) and 24 s (3×3×3 k-mesh, spin-polarised) on 4 vCPUs (AMD EPYC).", "r²SCAN single point, 3 runs (28 atoms): from 10 s (45 k-points, spin-polarised, light settings) to 14 s (6×6×6 k-mesh) on 16 vCPUs (AMD EPYC), summing to 36 s.", "r²SCAN relaxation (28 atoms, 96 k-points, 5 steps): 10 s on 16 vCPUs (AMD EPYC).", "r²SCAN single point with band energies (28 atoms, 108 k-points, bands at 95 k-points): 26 s on 16 vCPUs (AMD EPYC).", "r²SCAN single point with density of states (28 atoms, 45 k-points, 360-point k-mesh for the density of states): 15 s on 16 vCPUs (AMD EPYC).", "r²SCAN+SOC single point with density of states (28 atoms, 45 k-points, 360-point k-mesh for the density of states): 64 s on 16 vCPUs (AMD EPYC).", "Together these used 43 vCPU-minutes."]}}